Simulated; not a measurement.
{"formula": "Ta7Mo", "space_group": "C2/m", "property": "Bader charges", "method": {"name": "r²SCAN, with Bader's analysis of the density", "program": "our DFT code", "known_error": "In our tests on over 100 crystals, our DFT code's and VASP's mean charges of an element differed by 0.01 e in the median, and by about 0.3 e at most, in perchlorates, where our DFT code's match a calculation with all the electrons."}, "notes": ["Sites are numbered by element in the order of the structure's list, and are given only where an element's atoms differ by 0.05 e or more.", "A Bader charge is not an oxidation state: in a salt it's usually smaller, and in an alloy it also counts how the atoms share the space.", "Our own script averages the atoms' charges, and gives any maximum of the density on a bond between two like atoms of a non-metal or metalloid to those atoms.", "Electrons between the atoms, as in an electride, count as an atom's unless the density has a maximum there.", "The values leave out spin–orbit coupling."], "structure": {"cell": {"a": 9.842, "b": 4.641, "c": 6.579, "beta": 109.48}, "sites": [["Ta", "2a", 0, 0, 0], ["Ta", "4i", 0.2402, 0, 0.3739], ["Ta", "4i", 0.2457, 0, 0.8694], ["Ta", "4i", 0.4983, 0, 0.256], ["Mo", "2c", 0, 0, 0.5]], "relaxed_in": "r²SCAN", "starting_structure": "a calculated one from the Alexandria database"}, "values": {"mean_charges_e": {"Ta": 0.09, "Mo": -0.65}, "charges_of_unlike_sites_e": {"Ta1": -0.04, "Ta2": 0.06, "Ta3": 0.1, "Ta4": 0.19}, "mean_basin_volumes_Å3": {"Ta": 17.6, "Mo": 18.5}}, "ground_state": {"method": "r²SCAN", "program": "our DFT code", "energy_above_hull_meV_per_atom": 16, "magnetic_order": "none"}, "run_times": {"this_property": ["Our DFT code, r²SCAN single point with Bader charges (8 atoms, 672 k-points): 25 s on 16 vCPUs (AMD EPYC)."]}}